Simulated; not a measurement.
{"material": "amorphous La₇₃Hf₂₇ oxide", "nominal_atomic_percent": {"Hf": 10.25, "La": 27.7, "O": 62.05}, "how_its_cells_were_made": "The learned potential PET-MAD-S 1.6 cooled 6 melts of about 101 atoms (starting temperature 4000 to 4500 K) at 89 to 99 K/ps, with its pressure corrected to DFT's, to 45% of their starting temperature, and then to 300 K in a few ps. VASP, in r²SCAN+rVV10 without spin, then relaxed each glass's atoms and volume at 0 K. Springs kept the hot anions from pairing. So fast a quench leaves more disorder than a real glass has, and the composition may really crystallise or unmix.", "cell": "Number 3 of 6. One cell's values scatter about the glass's.", "atoms_in_the_cell": {"Hf": 11, "La": 28, "O": 64}, "structure": {"method": "A learned potential's quench, last relaxed in r²SCAN+rVV10 by our DFT code.", "cubic_cell_side_angstrom": 11.81, "positions_angstrom": {"Hf": [[9.66, 3.19, 2.18], [1.89, 10.25, 1.37], [11.02, 5.37, 3.72], [6.47, 7.52, 10.23], [10.75, 9.2, 2.1], [4.4, 3.28, 6.26], [7.1, 8.36, 7.37], [10.17, 3.42, 6.38], [4.47, 10.28, 10.18], [7.83, 10.73, 10.17], [9.2, 4.17, 10.56]], "La": [[1.79, 7.69, 3.55], [1.28, 10.63, 5.32], [7.0, 5.57, 4.3], [8.49, 6.6, 1.31], [10.27, 0.4, 3.93], [1.14, 2.51, 2.99], [6.1, 4.19, 0.18], [0.8, 6.27, 0.15], [10.19, 7.95, 5.93], [4.86, 8.26, 1.82], [3.84, 5.08, 9.28], [9.99, 11.19, 7.49], [1.55, 4.77, 6.26], [5.22, 11.09, 6.96], [0.32, 3.65, 9.49], [6.07, 1.83, 9.13], [3.88, 4.62, 3.27], [7.29, 1.91, 5.17], [1.4, 8.62, 8.46], [2.12, 0.99, 8.05], [3.94, 7.45, 6.41], [3.23, 1.63, 0.04], [10.92, 0.46, 11.35], [7.06, 0.23, 1.4], [4.21, 0.08, 3.44], [7.54, 5.12, 7.9], [7.35, 9.59, 4.17], [10.05, 8.0, 10.11]], "O": [[6.39, 9.52, 8.98], [0.58, 9.74, 3.09], [6.03, 11.5, 10.94], [8.54, 3.92, 0.69], [7.17, 7.66, 2.9], [9.21, 10.29, 2.66], [10.93, 8.48, 7.89], [0.67, 11.08, 7.61], [3.21, 9.88, 2.94], [8.19, 7.36, 8.73], [9.85, 10.48, 9.74], [1.21, 1.5, 10.18], [10.66, 10.3, 5.35], [1.9, 4.82, 10.6], [5.09, 8.66, 11.25], [8.61, 0.22, 11.55], [9.69, 4.07, 8.33], [11.72, 10.34, 0.72], [10.43, 7.73, 0.79], [3.97, 5.25, 5.81], [8.98, 5.11, 3.15], [2.14, 8.11, 1.25], [2.89, 2.97, 4.81], [3.99, 7.06, 3.7], [6.34, 11.63, 4.74], [7.86, 6.04, 10.97], [5.55, 4.01, 7.83], [11.27, 4.53, 1.87], [3.34, 11.63, 5.85], [1.74, 8.28, 5.82], [10.89, 7.42, 3.49], [2.3, 6.36, 7.88], [10.41, 2.64, 10.72], [7.84, 6.97, 6.02], [5.68, 3.52, 4.6], [5.65, 6.95, 8.27], [5.5, 1.62, 6.75], [3.02, 10.7, 11.52], [7.41, 3.57, 9.9], [8.22, 4.02, 5.93], [0.18, 3.0, 7.15], [8.38, 9.64, 6.57], [10.72, 5.49, 10.6], [5.23, 6.03, 10.93], [10.89, 1.63, 1.79], [10.93, 5.41, 5.79], [1.27, 5.3, 3.85], [0.56, 0.78, 4.39], [2.81, 3.39, 1.63], [7.88, 8.83, 11.13], [2.89, 3.29, 7.71], [5.12, 1.39, 1.64], [4.63, 3.02, 10.61], [5.89, 5.34, 2.15], [10.67, 3.28, 4.18], [3.64, 9.46, 8.49], [0.58, 7.87, 10.39], [2.17, 0.42, 1.89], [5.71, 8.94, 5.95], [7.69, 0.11, 8.52], [8.34, 1.83, 2.97], [9.54, 1.47, 6.09], [5.9, 10.27, 2.41], [4.15, 0.28, 9.05]]}}, "density": {"method": "The volume that VASP's r²SCAN+rVV10 gave after the learned potential's quench.", "known_error": "It was 4% from the measured density (root mean square) in 45 oxide glasses and dense films.", "g_per_cm3": 6.93}, "thermal_conductivity": {"method": "Calculated by the harmonic theory of Allen and Feldman, in r²SCAN+rVV10 without spin, by our plane-wave PAW DFT code. That relaxed the cell's atoms again at its volume, to 0.003 eV/Å, and found its force constants by perturbation theory, at 500 eV and Γ. They were interpolated to 4×4×4 wavevectors, with the long-ranged forces of the Born charges. A mode's diffusivity sums its couplings to the others by the heat flux, and we gave that sum's delta function a Gaussian's standard deviation of 0.83 meV, which is four spacings of the lower half of the modes. The modes have Bose–Einstein statistics, and the structure is frozen at every temperature. Anharmonicity, the long free paths of sound waves, any electrons' heat and a film's interfaces are left out.", "known_error": "It usually reads low, and it failed its check on films. For about 55 bulk oxide glasses at room temperature, it gave a median 0.8 of the measured value, and 0.65 to 1.1 for eight in ten. About a quarter of those were measured as diffusivities, which we multiplied by our own heat capacities. For 19 oxide and nitride films the median was 0.8 too, but that range was 0.5 to 1.6, and it predicted the changes between one laboratory's films no better than assuming none. In–Zn and In–Ga–Zn oxides read 0.45 to 0.75, and no oxide of Hf or Zr could be checked. Other temperatures are nearly unchecked, and the cold values can be much lower still, as Si₃N₄'s was at 100 K.", "at_300_k_w_per_m_k": 0.697, "along_x_y_and_z_at_300_k_w_per_m_k": [0.725, 0.661, 0.705], "by_temperature_w_per_m_k": {"100 K": 0.404, "150 K": 0.528, "200 K": 0.609, "250 K": 0.662, "300 K": 0.697, "400 K": 0.738, "500 K": 0.76, "600 K": 0.772}}, "dielectric_response": {"method": "Perturbation theory in r²SCAN+rVV10 by our DFT code, on a shifted 2×2×2 mesh, with the ions' part from the harmonic modes at Γ. One soft mode can dominate that part in a cell.", "known_error": "These weren't themselves checked against measurements. In 356 oxide cells both constants were a median 2% above those of a method in VASP, whose static constant erred by about 25% against measured oxides. That one was 1.6 to 1.8 times too high for five of nine films with much La or Zr, and only 0.4 to 0.6 of the four highest measured constants, those of Nb₂O₅, SrTa₂O₆, LaLuO₃ and a bismuth borate.", "electronic_dielectric_constant": 4.21, "static_dielectric_constant": 23.9, "mean_born_charges_e": {"Hf": 4.74, "La": 4.1, "O": -2.61}}, "run_times": ["r²SCAN+rVV10 relaxation, perturbation theory with a field and Allen–Feldman sums in our DFT code (103 atoms): 1,113 s on 16 vCPUs (AMD EPYC)."]}